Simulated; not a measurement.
{"formula": "Zr3Ni4As4", "space_group": "Pm", "property": "plasma frequency and Fermi velocity", "method": {"name": "r²SCAN", "program": "The DFT code and BoltzTraP2 26.3.1", "known_error": "In our tests on 28 metals, its plasma frequencies missed the measured ones by 13% in the median and were mostly too high, most of all in the magnets Fe and FeSn, at 1.7 and 2.6 times the measured."}, "notes": ["BoltzTraP2 interpolated the bands from 819 irreducible k-points. The sums over the Fermi surface are at 300 K, without spin–orbit coupling. The plasma frequency is Drude's, unscreened. All electrons are taken to have one mean free path λ, which isn't calculated. Correlations that make electrons heavier are left out."], "caution": "Some of these results are doubtful; see the notes after them.", "structure": {"cell": {"a": 6.445, "b": 3.821, "c": 7.204, "beta": 90.36}, "sites": [["Zr", "1a", 0, 0, 0], ["Zr", "1a", 0.4917, 0, 0.8632], ["Zr", "1b", 0.5374, 0.5, 0.4844], ["Ni", "1a", 0.3983, 0, 0.2367], ["Ni", "1a", 0.8749, 0, 0.6185], ["Ni", "1b", 0.1665, 0.5, 0.734], ["Ni", "1b", 0.6567, 0.5, 0.1164], ["As", "1a", 0.24, 0, 0.5464], ["As", "1a", 0.7772, 0, 0.3013], ["As", "1b", 0.2808, 0.5, 0.0742], ["As", "1b", 0.7891, 0.5, 0.7972]], "relaxed_in": "r²SCAN", "starting_structure": "a calculated one from the Open Quantum Materials Database"}, "values": {"plasma_frequency_eV": 1.14, "rms_fermi_velocity_1e5_m_per_s": 2.14, "resistivity_times_mean_free_path_1e-16_ohm_m2": 88.4, "lowest_plasma_frequency_eV": 0.9, "highest_plasma_frequency_eV": 1.24, "resistivity_times_mean_free_path_along_best_axis_1e-16_ohm_m2": 72.1, "resistivity_times_mean_free_path_along_worst_axis_1e-16_ohm_m2": 133}, "ground_state": {"method": "r²SCAN", "program": "dft", "energy_above_hull_meV_per_atom": 40, "magnetic_order": "none"}, "notes_on_the_results": {"notes": ["The plasma frequency is 0.90 eV at 23° from the normal to the bc plane and 1.24 across that direction, with a root mean square of 1.14. On their own k-mesh, these sums have 0.17 states per eV and atom at the Fermi level.", "The resistivity times λ is 72.1 × 10⁻¹⁶ Ω m² along b, 79.7 at 19° from [10−1] and 133 at 23° from the normal to the bc plane, with a harmonic mean of 88.4.", "In this method it has few carriers, whose number rests on a slight overlap of the bands, so these figures are only rough."]}, "run_times": {"this_property": ["r²SCAN single point with band energies, 5 runs (11 atoms, 240 k-points): from 20 s (bands at 124 k-points) to 46 s (bands at 819 k-points) on 16 vCPUs (AMD EPYC), summing to 2.6 min.", "BoltzTraP2, band interpolation and Boltzmann transport, 3 runs (11 atoms, 5 bands): from 2 s (124 irreducible k-points) to 3 s (819 irreducible k-points) on 4 vCPUs (AMD EPYC), summing to 7 s.", "Together these used 42 vCPU-minutes."]}}